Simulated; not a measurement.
{"formula": "Ga2AsP", "space_group": "R3m", "property": "point defect", "of": {"defect": "Si on Ga's site", "site": ["Ga", "3a", 0, 0, 0]}, "method": {"name": "r²SCAN supercell at one k-point, searched from several starting structures in PBEsol, corrected for its size, and set against HSE06's band edges", "program": "VASP 6.6.1, with our DFT code for the band edges and the permittivity, and pydefect 0.10.1 for the correction", "known_error": "Twenty donors' levels were 0.15 eV from measured ones on average, but the seven deeper than 0.1 eV were 0.4 off and the worst 1.4; formation energies were 0.5 eV off for Schottky and Frenkel pairs, nearly all in halides, and a like calculation of neutral oxygen vacancies was 0.8 eV off."}, "notes": ["Only the nearest neighbours are listed, so longer bonds may be left out.", "The remaining notes are on the crystal's structure and ground state.", "The gap in r²SCAN is typically 20 to 30% too narrow, by our tests."], "caution": "The crystal's structure or ground state is in some doubt; see the notes after the results.", "structure": {"cell": {"a": 3.93, "c": 19.261}, "sites": [["Ga", "3a", 0, 0, 0], ["Ga", "3a", 0, 0, 0.4952], ["As", "3a", 0, 0, 0.6224], ["P", "3a", 0, 0, 0.1226]], "relaxed_in": "r²SCAN", "starting_structure": "a calculated one from the Materials Project"}, "values": {"host_band_gap_eV": 1.85, "stable_charges": [1, 0], "transition_levels": [{"charges": "+1/0", "above_valence_band_eV": 1.84, "below_conduction_band_eV": 0.01, "kind": "shallow donor"}], "formation_energy_with_fermi_level_at_valence_band_top_eV": {"+1": -0.56, "0": 1.28, "-1": 3.38}, "formation_energy_with_fermi_level_in_mid_gap_eV": 0.36, "growth_for_these_energies": {"favours_the_defect": "most", "chemical_potentials_from_elements_at_0_K_eV": {"Si": 0.0, "Ga": -0.66}, "in_equilibrium_with": ["the phases into which the crystal would decompose, in its place", "solid GaP from the Materials Project", "solid SiAs (structure by analogy)"]}}, "ground_state": {"method": "r²SCAN", "program": "our DFT code", "energy_above_hull_meV_per_atom": 10, "magnetic_order": "none"}, "notes_on_the_results": {"notes": ["Charges from +1 to −1 were calculated, in a supercell of 48 atoms whose images lie 10.4 Å apart. There, at one mean-value k-point, away from Γ, VASP relaxed ten defect structures with PBEsol, and then, with r²SCAN, the best at each charge that the defect held. A relaxation stops, often at its first step in the second functional, once it is predicted to gain under 4 meV more in the first or 8 meV in the second, and that gain is counted. One that runs out of steps may have up to 50 meV left. The size correction (after Kumagai and Oba) uses a static permittivity of 12.3 to 12.4 by axis. Of two sites it is on the one that is lowest at a charge of +1, by 0.20 eV in PBEsol. Its other charges were started only there, and on another site its levels may differ.", "Aligned by the mean electrostatic potential, HSE06's valence-band top lies 0.20 eV below r²SCAN's, and its conduction-band bottom 0.21 eV above r²SCAN's, whose gap is 1.45 eV with the supercell's settings. Unless it is said below, a deep level stays put while those edges move, so its depth changes by that edge's shift.", "The level (+1/0) is shallow: no deeper state of its electron was found by a search that began in PBEsol, and a hydrogen-like model with a calculated band mass of 0.15 free-electron masses binds it by roughly 0.014 eV. No negative state was found to be stable in the gap (though the crossing (+1/−1) lies only 0.12 eV inside the conduction band).", "At a charge of +1, it has 1 P at 2.28 Å and 3 As at 2.37 Å, where Ga had 1 P at 2.36 Å and 3 As at 2.42 Å.", "At a charge of −1 it or the atoms near it can rearrange, but the best such structure that was found misses being stable by 0.25 eV where it comes nearest: it has 1 P at 2.30 Å and 2 As at 2.38 Å, where Ga had 1 P at 2.36 Å and 3 As at 2.42 Å (of which 1 As is now 3.35 Å away), and lies 1.3 Å off the site.", "These energies put the crystal 10 meV per atom above its competing phases of other formulas, which is within the functional's error, so it is taken as level with them, which narrows the chemical potentials' range or fixes them.", "With the Fermi level less than 0.56 eV above the valence-band top its energy is below zero, so it would form until it had pushed the Fermi level back.", "The remaining notes are on the crystal's structure and ground state.", "Another structure of this formula, one from Alexandria in space group I-42d, lies 6 meV per atom below the crystal."]}, "run_times": {"this_property": ["Our DFT code, r²SCAN single point (4 atoms, 108 k-points): 2 s on 4 vCPUs (AMD EPYC 9R45).", "Our DFT code, HSE06 single point with band energies (4 atoms, 196 k-points, bands at 1 k-point): 16 s on 16 vCPUs (AMD EPYC).", "Our DFT code, r²SCAN single point with band energies (4 atoms, 256 k-points, bands at 4 k-points): 5 s on 4 vCPUs (Intel Xeon 6975P-C).", "Our DFT code, r²SCAN DFPT Γ-point phonons, permittivity and Born charges with their ground state (4 atoms, 256 k-points, 864-point k-mesh for the density and further k-points of its own for the field's response): 1.8 min on 4 vCPUs (AMD EPYC).", "pydefect, finite-size charge corrections, 9 runs: 2 to 3 s each on 4 vCPUs, summing to 19 s.", "Its runs, timed or not, include those on the perfect crystal, and any on an element, but not those behind its hull of competing phases."]}}